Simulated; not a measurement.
{"formula": "Sc6RhZn3", "space_group": "P2_1/m", "property": "magnetic ground state among collinear orders", "method": {"name": "r²SCAN", "program": "dft", "known_error": "On metals with no moment on V to Ni or in an f shell in our tests, it told rightly whether a magnet has a net moment or is an antiferromagnet in 4 of 7, gave moments to 7 of 18 that have no magnetic order, and made weak magnets' moments several times too large. Its competing phases and elements may have used any of our builds. Put on one zero, their energies agreed within 0.13 meV per atom in nine of ten, but about one magnetic run in fifty ended in another state."}, "notes": ["The moments are spins alone, and a site's is that within a sphere whose radius is about 0.4 of its atom's shortest bond.", "A label such as Sc1 counts that element's sites, in the structure's order.", "The polarisation is averaged over about 0.1 eV."], "caution": "Some of these results are doubtful; see the notes after them.", "structure": {"cell": {"a": 8.243, "b": 4.748, "c": 10.365, "beta": 108.55}, "sites": [["Sc", "2e", 0.0306, 0.25, 0.4108], ["Sc", "2e", 0.2614, 0.25, 0.0009], ["Sc", "2e", 0.3732, 0.25, 0.3409], ["Sc", "2e", 0.3859, 0.25, 0.6353], ["Sc", "2e", 0.6566, 0.25, 0.1777], ["Sc", "2e", 0.8328, 0.25, 0.8334], ["Rh", "2e", 0.5423, 0.25, 0.9034], ["Zn", "2e", 0.0932, 0.25, 0.7171], ["Zn", "2e", 0.729, 0.25, 0.5275], ["Zn", "2e", 0.9827, 0.25, 0.1299]], "relaxed_in": "r²SCAN", "starting_structure": "a calculated one from the Alexandria database"}, "values": {"magnetic_order": "ferromagnetic", "kind_of_order_is_decided_in_this_method": false, "net_moment_μB_per_formula_unit": 0.69, "magnetisation_T": 0.042, "site_moments_μB": {"Sc1": 0.1, "Sc3": 0.16, "Sc4": 0.09, "Sc5": 0.03, "Sc6": 0.03}, "spin_polarisation_at_fermi_level_percent": 34, "list_of_orders": [{"order": "parallel spins", "energy_meV_per_magnetic_atom": 0}, {"order": "no moments", "energy_meV_per_magnetic_atom": 5.4}]}, "ground_state": {"method": "r²SCAN", "program": "dft", "energy_above_hull_meV_per_atom": 44}, "notes_on_the_results": {"notes": ["By their coarse meshes of k-points, the list's energies can be several meV off.", "The magnetic order is undecided, since a rougher run with opposed spins, which are slight within the atomic spheres, ended near or below parallel spins and wasn't followed up. The values are for the lowest of the other states. DFT often gives a metal weak moments that the real one lacks, so this one's may not be real.", "No state is clearly lower than this one, of those found from ten collinear starts. The list's distances and energies, per magnetic atom, are from rougher runs with fewer k-points, on the structure relaxed from parallel spins. With the two compared states relaxed and with the full k-points, the best other state lies 4.7 meV per magnetic atom higher. One rougher run, whose opposed spins are slight within the atomic spheres, ended 0.6 meV per magnetic atom above parallel spins, and isn't counted among the other states. So parallel spins may lead by less or not at all. The atoms that count as magnetic here are half of the Sc."]}}